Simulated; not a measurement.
{"material": "Ir₂Si on 3C-SiC(110)", "family": "contacts to silicon carbide", "design": {"semiconductor": "3C-SiC", "face": "(110)", "contact": "Ir2Si"}, "name": "Ir₂Si on 3C-SiC(110)", "semiconductor": "3C-SiC", "semiconductor_face": "(110)", "contact": "Ir2Si", "contact_structure": "Co₂Si type", "contact_space_group": "Pnma", "spin": "none, so any magnetic order is left out", "terminating_element": null, "segregated_element": null, "method": "Periodic cells of alternating semiconductor and contact, each with two interfaces and its own orientation of the contact, which takes the strain. The learned potential PET-MAD chose each cell's endings and arrangement. Our DFT code then relaxed all but the semiconductor's middle in r²SCAN (PAW, 480 eV). A barrier joins r²SCAN's Fermi level to the bulk's HSE06 band edges through the electrostatic potential in that middle, with spin–orbit coupling in the valence edge. It and the interface energy are means of the cell's two interfaces. The interface energy is against the bulk semiconductor and the strained contact, whose strain energy is the learned potential's, at the chemical potentials given, which are in the middle of any range that is left free, and against the pure element for any added atoms. That with no reservoir has each cell at the potentials that favour it least, of those that the two crystals allow. A relaxation has settled once its forces are under 0.12 eV/Å and the next step promises under 0.03 eV, or once they are under 0.35 eV/Å and two steps have gained under 0.03 eV.", "check_against_measurements": {"summary": "This method failed its comparison with measurements on such contacts. Against 8 published barriers of cleanly laid or reacted contacts on bare 6H-SiC, it was 0.39 eV off (root mean square), and 0.18 eV too high on average. Seven more, on oxygen-covered 3C-SiC, were 0.71 eV too low. Over all 15, the difference between two contacts was 0.51 eV off, which is worse than the 0.41 eV of predicting none, and had the right sign in only 12 of 23 pairs that differ by 0.2 eV or more. Most compounds, and interface energies, are unchecked. The calculated gaps are 0.11 to 0.14 eV under the measured ones in Hara's thesis (Kyoto University). So these values are this method's, and aren't known to be a real contact's.", "properties": {}}, "notes": ["every interface is clean and at 0 K; the search lets the outer 3 to 4 Å of each crystal mix, which for a reactive metal can take up most or all of the contact, as that may be only 11 Å thick", "the search is short and can miss the lowest arrangement, and the barriers have no image lowering or band bending", "the k-mesh is shifted to leave out the zone's centre, so states at a band's very edge aren't sampled; a negative barrier means that the Fermi level lies in the band, and its size is rough", "VASP supplied the band edges' small steps from the k-mesh to the true extrema, and the spin–orbit shift"], "caution": "Some of these results are doubtful; see the notes after them.", "electron_barrier_eV": 0.85, "hole_barrier_eV": 1.37, "hse06_band_gap_eV": 2.22, "interface_energy_J_per_m2": 1.35, "interface_energy_with_no_reservoir_J_per_m2": 1.88, "values_are": "means over the cells", "cells_without_a_result": 0, "barrier_standard_error_eV": 0.19, "barrier_standard_error_is": "from the 0.27 eV by which such a contact's cells usually scatter", "chemical_potentials_against_the_elements_eV": {"Si": -0.36, "C": -0.36, "Ir": -0.56}, "cells": [{"contact_face": "(001)", "contact_strains_percent": [1.0, -5.4], "area_angstrom2": 40.2, "formula": "C40Ir34Si64", "electron_barrier_eV": 0.89, "hole_barrier_eV": 1.33, "interface_energy_J_per_m2": 1.16, "rough_electron_barriers_at_the_semiconductors_upper_and_lower_faces_from_the_field_in_its_middle_eV": [0.99, 0.79], "k_mesh": [6, 4, 1], "largest_force_eV_per_angstrom": 0.078, "relaxation_settled": true, "thickest_mixed_layer_angstrom": 1.8, "contact_atoms": 54, "contact_atoms_over_3.6_angstrom_from_the_semiconductors": 38, "structure_from_the_learned_potential": {"lattice_angstrom": [[3.079, 4.354, 0.0], [-6.157, 4.354, 0.0], [-1.751, -0.317, 41.07]], "species": ["Ir", "Ir", "Ir", "Si", "Si", "Si", "Ir", "Ir", "Ir", "Si", "Si", "C", "Si", "C", "Si", "C", "C", "Si", "Si", "Si", "C", "Si", "C", "Si", "C", "C", "Si", "Si", "C", "Si", "C", "Si", "C", "Si", "C", "Si", "C", "Si", "C", "Si", "C", "Si", "C", "Si", "C", "Si", "C", "Si", "C", "Si", "C", "Si", "C", "Si", "C", "Si", "C", "Si", "C", "Si", "C", "Si", "C", "Si", "C", "Si", "C", "Si", "C", "Si", "C", "Si", "C", "Si", "C", "C", "Si", "Si", "C", "Si", "C", "C", "Si", "C", "C", "Si", "Si", "C", "C", "Si", "Si", "Si", "Ir", "Si", "Si", "Ir", "Ir", "Si", "Si", "Ir", "Si", "Si", "Ir", "Ir", "Ir", "Ir", "Si", "Si", "Ir", "Ir", "Ir", "Ir", "Si", "Si", "Ir", "Ir", "Ir", "Ir", "Si", "Si", "Ir", "Ir", "Ir", "Ir", "Si", "Si", "Ir", "Ir", "Ir", "Ir", "Si", "Si", "Ir", "Ir", "Ir", "Ir", "Si", "Si"], "cartesian_positions_angstrom": [[-2.98, 3.859, -14.208], [-0.016, 1.451, -14.003], [-1.427, 6.071, -13.592], [-0.689, 3.904, -13.101], [-3.722, 6.131, -13.043], [2.143, 4.594, -12.088], [-2.04, 2.341, -11.907], [-4.728, 4.272, -11.862], [0.741, 2.799, -11.746], [-1.237, 6.402, -11.375], [-2.848, 4.009, -10.267], [-1.467, 1.165, -10.032], [0.174, 4.285, -9.974], [-1.502, 5.308, -9.97], [-5.837, 4.728, -9.825], [-3.069, 7.62, -8.54], [-3.104, 3.242, -8.534], [1.47, 2.152, -8.498], [-1.56, 6.487, -8.484], [-1.523, 2.208, -8.471], [0.003, 3.292, -8.396], [-3.087, 4.348, -6.967], [-1.53, 1.098, -6.935], [-0.003, -0.015, -6.94], [-1.552, 5.441, -6.927], [-4.612, 5.437, -6.921], [0.005, 4.375, -6.9], [-1.545, 6.531, -5.389], [-3.08, 3.264, -5.409], [-4.617, 6.529, -5.388], [-3.082, 7.618, -5.391], [-1.534, 2.182, -5.389], [0.004, 3.27, -5.377], [-3.079, 4.354, -3.848], [-1.539, 5.442, -3.848], [-6.157, 4.354, -3.848], [-4.618, 5.442, -3.848], [0.0, 4.354, -3.848], [-1.539, 1.088, -3.848], [-1.539, 6.531, -2.309], [-3.079, 3.265, -2.309], [-4.618, 6.531, -2.309], [-3.079, 7.619, -2.309], [-1.539, 2.177, -2.309], [0.0, 3.265, -2.309], [-3.079, 4.354, -0.77], [-1.539, 5.442, -0.77], [-6.157, 4.354, -0.77], [-4.618, 5.442, -0.77], [0.0, 4.354, -0.77], [-1.539, 1.088, -0.77], [-1.539, 6.531, 0.77], [-3.079, 3.265, 0.77], [-4.618, 6.531, 0.77], [-3.079, 7.619, 0.77], [-1.539, 2.177, 0.77], [0.0, 3.265, 0.77], [-3.079, 4.354, 2.309], [-1.539, 5.442, 2.309], [-6.157, 4.354, 2.309], [-4.618, 5.442, 2.309], [0.0, 4.354, 2.309], [-1.539, 1.088, 2.309], [-1.539, 6.531, 3.848], [-3.079, 3.265, 3.848], [-4.618, 6.531, 3.848], [-3.079, 7.619, 3.848], [-1.539, 2.177, 3.848], [0.0, 3.265, 3.848], [-3.08, 4.354, 5.374], [-1.541, 5.439, 5.391], [-6.15, 4.354, 5.387], [-4.617, 5.449, 5.378], [-0.003, 4.351, 5.417], [-1.536, 1.084, 5.393], [-3.077, 3.251, 6.89], [1.536, 2.198, 6.914], [-1.543, 2.169, 6.936], [-3.073, 7.623, 6.926], [-1.534, 6.519, 6.938], [-0.006, 3.264, 6.988], [-4.619, 5.448, 8.399], [-3.086, 4.357, 8.39], [-1.534, 5.413, 8.477], [1.532, 5.432, 8.482], [0.01, 0.015, 8.466], [0.0, 4.314, 8.62], [-3.15, 3.296, 9.892], [-2.982, 7.589, 9.936], [-1.676, 2.186, 9.993], [-4.446, 6.395, 10.011], [-1.497, 6.463, 10.064], [0.056, 3.265, 11.055], [-3.389, 4.622, 11.211], [-3.166, 8.234, 11.658], [1.363, 5.487, 12.147], [-1.495, 5.507, 12.252], [0.436, 1.748, 12.83], [-2.176, 3.258, 12.985], [-4.496, 4.008, 13.292], [0.465, 4.296, 14.043], [-2.626, 6.519, 14.182], [1.298, 2.208, 14.877], [-1.749, 4.405, 14.917], [2.816, 4.41, 15.448], [-0.254, 6.626, 15.458], [-1.098, 2.122, 16.371], [-4.214, 4.289, 16.4], [0.369, 4.177, 16.62], [-2.76, 6.327, 16.694], [-2.222, 3.793, 17.692], [0.829, 1.617, 17.72], [-0.834, 5.753, 18.019], [2.228, 3.579, 18.041], [-1.67, 1.333, 18.787], [-4.735, 3.508, 18.788], [-0.14, 3.499, 19.551], [-3.21, 5.67, 19.54], [-2.384, 3.584, 20.346], [0.698, 1.41, 20.343], [-0.697, 5.971, 20.604], [2.38, 3.791, 20.599], [-1.2, 1.987, 21.729], [-4.28, 4.17, 21.725], [0.487, 4.375, 22.003], [-2.595, 6.552, 21.992], [-1.765, 4.454, 22.786], [1.312, 2.278, 22.793], [-0.235, 6.624, 23.53], [2.844, 4.443, 23.531], [-1.032, 2.229, 24.271], [-4.147, 4.362, 24.325], [0.343, 4.186, 24.631], [-2.731, 6.351, 24.617], [-2.23, 3.784, 25.666], [0.821, 1.612, 25.682], [-0.794, 5.794, 25.963], [2.234, 3.614, 25.94]]}, "structure_relaxed_in_r2scan": {"lattice_angstrom": [[3.079, 4.354, 0.0], [-6.157, 4.354, 0.0], [-1.746, -0.256, 41.109]], "species": ["Ir", "Ir", "Ir", "Si", "Si", "Si", "Ir", "Ir", "Ir", "Si", "Si", "C", "Si", "C", "Si", "C", "C", "Si", "Si", "Si", "C", "Si", "C", "Si", "C", "C", "Si", "Si", "C", "Si", "C", "Si", "C", "Si", "C", "Si", "C", "Si", "C", "Si", "C", "Si", "C", "Si", "C", "Si", "C", "Si", "C", "Si", "C", "Si", "C", "Si", "C", "Si", "C", "Si", "C", "Si", "C", "Si", "C", "Si", "C", "Si", "C", "Si", "C", "Si", "C", "Si", "C", "Si", "C", "C", "Si", "Si", "C", "Si", "C", "C", "Si", "C", "C", "Si", "Si", "C", "C", "Si", "Si", "Si", "Ir", "Si", "Si", "Ir", "Ir", "Si", "Si", "Ir", "Si", "Si", "Ir", "Ir", "Ir", "Ir", "Si", "Si", "Ir", "Ir", "Ir", "Ir", "Si", "Si", "Ir", "Ir", "Ir", "Ir", "Si", "Si", "Ir", "Ir", "Ir", "Ir", "Si", "Si", "Ir", "Ir", "Ir", "Ir", "Si", "Si", "Ir", "Ir", "Ir", "Ir", "Si", "Si"], "cartesian_positions_angstrom": [[-2.977, 3.814, -14.19], [-0.015, 1.403, -14.029], [-1.445, 6.043, -13.591], [-0.682, 3.884, -13.163], [-3.743, 6.085, -13.104], [2.155, 4.602, -12.083], [-2.018, 2.342, -11.907], [-4.731, 4.299, -11.846], [0.751, 2.818, -11.798], [-1.226, 6.419, -11.401], [-2.85, 4.023, -10.261], [-1.466, 1.157, -10.017], [0.18, 4.278, -9.993], [-1.498, 5.321, -9.99], [-5.849, 4.715, -9.802], [-3.07, 7.608, -8.534], [-3.101, 3.252, -8.534], [1.462, 2.146, -8.478], [-1.552, 6.489, -8.484], [-1.522, 2.213, -8.472], [-0.003, 3.3, -8.406], [-3.086, 4.352, -6.961], [-1.528, 1.097, -6.938], [-0.003, -0.022, -6.935], [-1.548, 5.442, -6.927], [-4.613, 5.435, -6.91], [0.004, 4.377, -6.906], [-1.544, 6.531, -5.39], [-3.078, 3.263, -5.408], [-4.617, 6.528, -5.382], [-3.082, 7.617, -5.388], [-1.533, 2.18, -5.391], [0.003, 3.271, -5.38], [-3.079, 4.354, -3.848], [-1.539, 5.442, -3.848], [-6.157, 4.354, -3.848], [-4.618, 5.442, -3.848], [0.0, 4.354, -3.848], [-1.539, 1.088, -3.848], [-1.539, 6.531, -2.309], [-3.079, 3.265, -2.309], [-4.618, 6.531, -2.309], [-3.079, 7.619, -2.309], [-1.539, 2.177, -2.309], [0.0, 3.265, -2.309], [-3.079, 4.354, -0.77], [-1.539, 5.442, -0.77], [-6.157, 4.354, -0.77], [-4.618, 5.442, -0.77], [0.0, 4.354, -0.77], [-1.539, 1.088, -0.77], [-1.539, 6.531, 0.77], [-3.079, 3.265, 0.77], [-4.618, 6.531, 0.77], [-3.079, 7.619, 0.77], [-1.539, 2.177, 0.77], [0.0, 3.265, 0.77], [-3.079, 4.354, 2.309], [-1.539, 5.442, 2.309], [-6.157, 4.354, 2.309], [-4.618, 5.442, 2.309], [0.0, 4.354, 2.309], [-1.539, 1.088, 2.309], [-1.539, 6.531, 3.848], [-3.079, 3.265, 3.848], [-4.618, 6.531, 3.848], [-3.079, 7.619, 3.848], [-1.539, 2.177, 3.848], [0.0, 3.265, 3.848], [-3.081, 4.352, 5.372], [-1.542, 5.436, 5.388], [-6.152, 4.352, 5.386], [-4.618, 5.446, 5.376], [-0.002, 4.352, 5.415], [-1.536, 1.084, 5.395], [-3.079, 3.247, 6.884], [1.534, 2.189, 6.91], [-1.542, 2.168, 6.939], [-3.076, 7.617, 6.922], [-1.536, 6.515, 6.935], [-0.003, 3.263, 6.982], [-4.625, 5.441, 8.396], [-3.093, 4.342, 8.387], [-1.542, 5.401, 8.475], [1.536, 5.442, 8.498], [0.005, 0.01, 8.455], [0.001, 4.32, 8.602], [-3.141, 3.28, 9.894], [-2.994, 7.582, 9.925], [-1.658, 2.186, 10.018], [-4.452, 6.375, 10.013], [-1.504, 6.466, 10.038], [0.081, 3.238, 11.15], [-3.399, 4.604, 11.21], [-3.238, 8.215, 11.621], [1.364, 5.503, 12.175], [-1.495, 5.5, 12.241], [0.422, 1.69, 12.91], [-2.217, 3.276, 13.004], [-4.567, 3.953, 13.249], [0.458, 4.226, 13.988], [-2.63, 6.463, 14.18], [1.319, 2.222, 14.905], [-1.687, 4.422, 14.928], [2.798, 4.444, 15.368], [-0.271, 6.694, 15.397], [-1.143, 2.094, 16.388], [-4.222, 4.317, 16.377], [0.406, 4.263, 16.674], [-2.725, 6.392, 16.706], [-2.234, 3.797, 17.673], [0.817, 1.626, 17.706], [-0.867, 5.745, 18.086], [2.209, 3.569, 18.09], [-1.661, 1.363, 18.827], [-4.736, 3.538, 18.803], [-0.14, 3.532, 19.531], [-3.211, 5.696, 19.536], [-2.4, 3.593, 20.322], [0.687, 1.413, 20.312], [-0.708, 5.976, 20.608], [2.364, 3.796, 20.61], [-1.188, 2.025, 21.712], [-4.27, 4.212, 21.723], [0.503, 4.423, 22.054], [-2.572, 6.604, 22.035], [-1.766, 4.485, 22.801], [1.32, 2.306, 22.801], [-0.219, 6.642, 23.518], [2.847, 4.482, 23.528], [-1.012, 2.273, 24.254], [-4.111, 4.416, 24.301], [0.356, 4.212, 24.629], [-2.699, 6.406, 24.627], [-2.229, 3.793, 25.643], [0.829, 1.62, 25.661], [-0.788, 5.8, 25.984], [2.228, 3.628, 25.97]]}}, {"contact_face": "(010)", "contact_strains_percent": [1.0, -1.7], "area_angstrom2": 40.2, "formula": "C42Ir28Si64", "electron_barrier_eV": 0.82, "hole_barrier_eV": 1.4, "interface_energy_J_per_m2": 1.54, "rough_electron_barriers_at_the_semiconductors_upper_and_lower_faces_from_the_field_in_its_middle_eV": [0.54, 1.1], "k_mesh": [6, 4, 1], "largest_force_eV_per_angstrom": 0.193, "relaxation_settled": true, "thickest_mixed_layer_angstrom": 2.0, "contact_atoms": 44, "contact_atoms_over_3.6_angstrom_from_the_semiconductors": 25, "structure_from_the_learned_potential": {"lattice_angstrom": [[3.079, 4.354, 0.0], [-6.157, 4.354, 0.0], [-3.478, -0.753, 39.597]], "species": ["Si", "Si", "Ir", "Ir", "Ir", "Si", "Si", "Ir", "Si", "Si", "Si", "C", "C", "C", "Si", "Si", "Si", "C", "C", "Si", "C", "Si", "C", "Si", "C", "Si", "C", "C", "Si", "Si", "C", "Si", "C", "Si", "C", "Si", "C", "Si", "C", "Si", "C", "Si", "C", "Si", "C", "Si", "C", "Si", "C", "Si", "C", "Si", "C", "Si", "C", "Si", "C", "Si", "C", "Si", "C", "Si", "C", "Si", "C", "Si", "C", "Si", "C", "Si", "C", "Si", "C", "Si", "C", "Si", "C", "Si", "C", "Si", "C", "Si", "C", "C", "Si", "C", "Si", "Si", "C", "C", "Si", "C", "Si", "Si", "Si", "Si", "Si", "Ir", "Ir", "Ir", "Ir", "Si", "Si", "Ir", "Si", "Ir", "Ir", "Ir", "Si", "Si", "Ir", "Ir", "Si", "Si", "Ir", "Ir", "Ir", "Si", "Si", "Ir", "Ir", "Ir", "Ir", "Ir", "Si", "Si", "Ir", "Ir", "Ir", "Si", "Si", "Ir", "Ir", "Ir"], "cartesian_positions_angstrom": [[0.819, 3.217, -15.124], [-2.166, 1.731, -15.047], [-1.483, 3.97, -14.996], [-2.1, 7.379, -14.947], [-4.374, 5.785, -13.78], [-3.365, 3.659, -13.471], [-1.881, 5.64, -13.444], [0.675, 4.645, -13.22], [-3.128, 8.629, -13.134], [-1.551, 2.111, -11.614], [1.545, 2.245, -11.608], [-3.096, 3.215, -11.614], [-0.027, 3.248, -11.581], [-3.051, 7.681, -11.47], [-1.569, 6.559, -11.391], [-3.088, 4.353, -10.071], [-0.002, 4.319, -10.049], [-4.598, 5.464, -10.045], [-1.551, 1.088, -9.999], [0.008, 0.049, -9.981], [-1.544, 5.407, -9.96], [1.55, 2.187, -8.489], [-3.088, 3.266, -8.499], [-1.545, 2.18, -8.48], [-0.0, 3.258, -8.473], [-1.542, 6.527, -8.449], [-3.07, 7.632, -8.455], [-4.615, 5.448, -6.938], [-3.081, 4.354, -6.946], [0.002, 4.348, -6.937], [-1.544, 1.092, -6.929], [0.0, 0.008, -6.925], [-1.538, 5.438, -6.918], [-1.539, 6.531, -5.386], [-3.08, 3.268, -5.396], [-4.617, 6.532, -5.394], [-3.078, 7.622, -5.385], [-1.541, 2.178, -5.392], [-0.0, 3.264, -5.388], [-3.079, 4.354, -3.848], [-1.539, 5.442, -3.848], [-6.157, 4.354, -3.848], [-4.618, 5.442, -3.848], [0.0, 4.354, -3.848], [-1.539, 1.088, -3.848], [-1.539, 6.531, -2.309], [-3.079, 3.265, -2.309], [-4.618, 6.531, -2.309], [-3.079, 7.619, -2.309], [-1.539, 2.177, -2.309], [0.0, 3.265, -2.309], [-3.079, 4.354, -0.77], [-1.539, 5.442, -0.77], [-6.157, 4.354, -0.77], [-4.618, 5.442, -0.77], [0.0, 4.354, -0.77], [-1.539, 1.088, -0.77], [-1.539, 6.531, 0.77], [-3.079, 3.265, 0.77], [-4.618, 6.531, 0.77], [-3.079, 7.619, 0.77], [-1.539, 2.177, 0.77], [0.0, 3.265, 0.77], [-3.079, 4.354, 2.309], [-1.539, 5.442, 2.309], [-6.157, 4.354, 2.309], [-4.618, 5.442, 2.309], [0.0, 4.354, 2.309], [-1.539, 1.088, 2.309], [-1.539, 6.531, 3.848], [-3.079, 3.265, 3.848], [-4.618, 6.531, 3.848], [-3.079, 7.619, 3.848], [-1.539, 2.177, 3.848], [0.0, 3.265, 3.848], [-3.085, 4.353, 5.39], [-1.546, 5.442, 5.401], [-6.156, 4.344, 5.399], [-4.623, 5.437, 5.39], [0.005, 4.368, 5.369], [-1.529, 1.091, 5.386], [-1.525, 2.206, 6.904], [0.019, 3.278, 6.9], [-3.081, 3.237, 6.916], [1.535, 2.165, 6.939], [-3.096, 7.6, 6.95], [-1.552, 6.524, 6.962], [0.022, 4.418, 8.365], [-4.634, 5.375, 8.401], [-1.51, 1.167, 8.448], [-3.08, 4.291, 8.462], [-1.542, 5.391, 8.477], [3.052, 4.326, 8.504], [-1.51, 2.129, 10.087], [-4.344, 5.718, 10.22], [-1.601, 6.002, 10.3], [0.537, 3.565, 10.455], [-3.215, 7.764, 10.67], [-3.27, 3.536, 10.739], [0.049, 1.646, 11.806], [-0.919, 4.4, 12.184], [1.553, 4.386, 12.634], [0.001, 6.544, 12.765], [-4.951, 3.631, 12.945], [-3.181, 5.159, 13.079], [-4.177, 7.062, 14.197], [-1.417, 1.867, 14.413], [-1.458, 5.876, 14.65], [-0.13, 3.857, 14.557], [-5.764, 4.57, 14.836], [0.653, 1.768, 16.541], [1.553, 4.342, 16.497], [-3.077, 5.604, 16.548], [-2.826, 2.076, 16.526], [-1.81, 7.735, 16.728], [-1.25, 3.892, 16.666], [-1.031, 5.887, 18.616], [-5.614, 4.67, 18.64], [0.244, 3.773, 18.602], [-3.154, 4.154, 18.664], [-3.815, 6.893, 18.591], [-1.31, 1.879, 18.593], [0.615, 1.739, 20.654], [1.595, 4.301, 20.61], [-3.1, 5.61, 20.6], [-2.764, 2.111, 20.596], [-1.898, 7.695, 20.565], [-1.178, 3.957, 20.609], [-1.026, 5.823, 22.63], [-5.597, 4.675, 22.728], [0.249, 3.772, 22.693], [-3.169, 4.102, 22.596], [-3.698, 6.889, 22.572], [-1.341, 1.834, 22.622]]}, "structure_relaxed_in_r2scan": {"lattice_angstrom": [[3.079, 4.354, 0.0], [-6.157, 4.354, 0.0], [-3.482, -0.887, 39.637]], "species": ["Si", "Si", "Ir", "Ir", "Ir", "Si", "Si", "Ir", "Si", "Si", "Si", "C", "C", "C", "Si", "Si", "Si", "C", "C", "Si", "C", "Si", "C", "Si", "C", "Si", "C", "C", "Si", "Si", "C", "Si", "C", "Si", "C", "Si", "C", "Si", "C", "Si", "C", "Si", "C", "Si", "C", "Si", "C", "Si", "C", "Si", "C", "Si", "C", "Si", "C", "Si", "C", "Si", "C", "Si", "C", "Si", "C", "Si", "C", "Si", "C", "Si", "C", "Si", "C", "Si", "C", "Si", "C", "Si", "C", "Si", "C", "Si", "C", "Si", "C", "C", "Si", "C", "Si", "Si", "C", "C", "Si", "C", "Si", "Si", "Si", "Si", "Si", "Ir", "Ir", "Ir", "Ir", "Si", "Si", "Ir", "Si", "Ir", "Ir", "Ir", "Si", "Si", "Ir", "Ir", "Si", "Si", "Ir", "Ir", "Ir", "Si", "Si", "Ir", "Ir", "Ir", "Ir", "Ir", "Si", "Si", "Ir", "Ir", "Ir", "Si", "Si", "Ir", "Ir", "Ir"], "cartesian_positions_angstrom": [[0.816, 3.166, -15.191], [-2.03, 1.629, -15.04], [-1.47, 3.882, -14.996], [-2.149, 7.521, -14.892], [-4.369, 5.844, -13.768], [-3.341, 3.709, -13.475], [-1.8, 5.676, -13.544], [0.69, 4.573, -13.245], [-3.112, 8.666, -13.073], [-1.562, 2.096, -11.606], [1.549, 2.249, -11.559], [-3.092, 3.224, -11.634], [-0.025, 3.235, -11.563], [-3.038, 7.674, -11.456], [-1.562, 6.543, -11.427], [-3.082, 4.354, -10.071], [-0.005, 4.32, -10.033], [-4.6, 5.458, -10.029], [-1.554, 1.085, -9.998], [0.007, 0.04, -9.966], [-1.539, 5.413, -9.974], [1.55, 2.194, -8.479], [-3.086, 3.272, -8.503], [-1.548, 2.182, -8.477], [-0.002, 3.262, -8.464], [-1.541, 6.533, -8.453], [-3.07, 7.638, -8.442], [-4.613, 5.45, -6.938], [-3.081, 4.354, -6.944], [-0.0, 4.353, -6.93], [-1.543, 1.092, -6.931], [0.002, 0.01, -6.912], [-1.542, 5.44, -6.924], [-1.537, 6.53, -5.388], [-3.077, 3.266, -5.394], [-4.619, 6.531, -5.392], [-3.078, 7.617, -5.38], [-1.54, 2.175, -5.393], [-0.002, 3.265, -5.386], [-3.079, 4.354, -3.848], [-1.539, 5.442, -3.848], [-6.157, 4.354, -3.848], [-4.618, 5.442, -3.848], [0.0, 4.354, -3.848], [-1.539, 1.088, -3.848], [-1.539, 6.531, -2.309], [-3.079, 3.265, -2.309], [-4.618, 6.531, -2.309], [-3.079, 7.619, -2.309], [-1.539, 2.177, -2.309], [0.0, 3.265, -2.309], [-3.079, 4.354, -0.77], [-1.539, 5.442, -0.77], [-6.157, 4.354, -0.77], [-4.618, 5.442, -0.77], [0.0, 4.354, -0.77], [-1.539, 1.088, -0.77], [-1.539, 6.531, 0.77], [-3.079, 3.265, 0.77], [-4.618, 6.531, 0.77], [-3.079, 7.619, 0.77], [-1.539, 2.177, 0.77], [0.0, 3.265, 0.77], [-3.079, 4.354, 2.309], [-1.539, 5.442, 2.309], [-6.157, 4.354, 2.309], [-4.618, 5.442, 2.309], [0.0, 4.354, 2.309], [-1.539, 1.088, 2.309], [-1.539, 6.531, 3.848], [-3.079, 3.265, 3.848], [-4.618, 6.531, 3.848], [-3.079, 7.619, 3.848], [-1.539, 2.177, 3.848], [0.0, 3.265, 3.848], [-3.078, 4.361, 5.386], [-1.539, 5.451, 5.404], [-6.156, 4.352, 5.391], [-4.619, 5.438, 5.389], [0.004, 4.368, 5.369], [-1.533, 1.095, 5.393], [-1.53, 2.212, 6.908], [0.021, 3.276, 6.898], [-3.076, 3.256, 6.922], [1.541, 2.17, 6.931], [-3.09, 7.609, 6.939], [-1.541, 6.536, 6.958], [0.017, 4.399, 8.38], [-4.632, 5.394, 8.411], [-1.517, 1.16, 8.461], [-3.072, 4.328, 8.457], [-1.53, 5.41, 8.473], [3.062, 4.339, 8.479], [-1.525, 2.152, 10.08], [-4.352, 5.735, 10.241], [-1.577, 6.07, 10.274], [0.542, 3.536, 10.485], [-3.2, 7.815, 10.651], [-3.228, 3.622, 10.761], [-0.009, 1.63, 11.821], [-0.881, 4.536, 12.101], [1.568, 4.283, 12.656], [0.137, 6.534, 12.826], [-4.919, 3.472, 12.946], [-3.137, 5.002, 13.083], [-4.145, 6.894, 14.176], [-1.37, 1.665, 14.497], [-1.451, 5.698, 14.672], [-0.168, 3.659, 14.521], [-5.726, 4.313, 14.889], [0.714, 1.541, 16.552], [1.547, 4.116, 16.501], [-3.038, 5.422, 16.592], [-2.791, 1.862, 16.574], [-1.78, 7.499, 16.764], [-1.262, 3.7, 16.663], [-0.992, 5.655, 18.644], [-5.613, 4.455, 18.664], [0.255, 3.523, 18.608], [-3.154, 3.974, 18.686], [-3.786, 6.716, 18.635], [-1.284, 1.671, 18.599], [0.66, 1.52, 20.682], [1.588, 4.127, 20.638], [-3.046, 5.435, 20.643], [-2.738, 1.922, 20.62], [-1.838, 7.467, 20.598], [-1.198, 3.74, 20.627], [-0.999, 5.632, 22.66], [-5.54, 4.464, 22.733], [0.239, 3.555, 22.647], [-3.185, 3.953, 22.665], [-3.703, 6.758, 22.63], [-1.268, 1.612, 22.665]]}}], "notes_on_the_results": {"notes": ["in all of its cells the two crystals have mixed, so the interface isn't abrupt: the barrier there is that of the mixed layer found, and not of the contact's own crystal and face, and the interface energy includes the heat of that reaction, as far as this thin cell and short search let it go", "the search could add or remove atoms at the chemical potentials given, as if from a reservoir, and the interface energy includes what that gained; had the two crystals been their only source, with pure elements left over, the same cells would give 1.88 J/m², or less if those elements reacted in turn"]}, "run_times": ["structure search with the learned potential PET-MAD, 2 runs (134 to 138 atoms): 426 to 560 s each on 16 vCPUs (AMD EPYC, Intel Xeon).", "r²SCAN relaxation in our DFT code, 2 runs (134 to 138 atoms): 330 to 395 s each on 16 vCPUs (Intel Xeon).", "r²SCAN single point in our DFT code (138 atoms): 676 s on 16 vCPUs (Intel Xeon).", "r²SCAN single point in our DFT code (134 atoms): 251 s on 16 vCPUs (Intel Xeon)."]}